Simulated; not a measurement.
{"formula": "K3Tb(PO4)2", "space_group": "P2_1/m", "property": "elastic stiffness", "method": {"name": "r²SCAN, from the stresses under strains of about 1% with the atoms relaxed, at 0 K", "program": "our DFT code", "known_error": "In our tests of r²SCAN on semiconductors and insulators without moments, the bulk modulus was typically 6% from the measured one (167 crystals), and the shear modulus 4%, mostly too high (57)."}, "notes": ["The constants are the independent ones, in Voigt's notation, with x along a and y in the plane of a and b.", "The first three moduli are a polycrystal's, as Hill's means of Reuss's and Voigt's bounds, and they give the sound speeds and the Debye temperature. The hydrostatic bulk modulus is a single crystal's, in the limit of zero pressure. The minimum conductivity is Cahill's estimate of what vibrations alone would carry in the same solid fully disordered, at high temperature, and isn't the crystal's.", "An elastically stable crystal can still have unstable vibrations.", "With 4f held in the core, any softening from those electrons' order or their response to a strain is left out. In our tests on 19 such crystals of trivalent lanthanides, eight of them elements, the bulk modulus was typically 4% from the measured one.", "The remaining notes are on the crystal's structure and ground state.", "Tb is calculated as trivalent, with its 4f electrons held in the core, so their moment and levels are left out. Its PAW file is pslibrary's, regenerated with an added f projector that was set by agreement with VASP.", "Tb's filled 4f level can really lie above the anions' bands, and narrow the gap greatly.", "The gap in r²SCAN is usually too narrow, unless a real 4f level lies inside it."], "structure": {"cell": {"a": 7.377, "b": 5.62, "c": 9.381, "beta": 90.78}, "sites": [["K", "2e", 0.0052, 0.25, 0.1906], ["K", "2e", 0.2983, 0.25, 0.9185], ["K", "2e", 0.8649, 0.25, 0.5898], ["Tb", "2e", 0.5064, 0.25, 0.2899], ["P", "2e", 0.3133, 0.25, 0.5732], ["P", "2e", 0.73, 0.25, 0.9108], ["O", "2e", 0.2177, 0.25, 0.4252], ["O", "2e", 0.5175, 0.25, 0.5431], ["O", "2e", 0.6723, 0.25, 0.0687], ["O", "2e", 0.9359, 0.25, 0.8978], ["O", "4f", 0.2602, 0.026, 0.6587], ["O", "4f", 0.3489, 0.5262, 0.1641]], "relaxed_in": "r²SCAN", "starting_structure": "a measured one from the Crystallography Open Database"}, "values": {"bulk_modulus_GPa": 61.2, "shear_modulus_GPa": 34.0, "young_modulus_GPa": 86.0, "poisson_ratio": 0.27, "elastically_stable": true, "elastic_constants_GPa": {"C11": 94.9, "C12": 24.4, "C13": 33.5, "C22": 121, "C23": 41.8, "C33": 154, "C44": 27.9, "C55": 33.2, "C66": 24.7, "C15": 2.5, "C25": 4.3, "C35": 4.9, "C46": 0.3}, "density_g_per_cm3": 3.98, "hydrostatic_bulk_modulus_GPa": 59.2, "bulk_modulus_bounds_GPa": [59.2, 63.2], "shear_modulus_bounds_GPa": [32.8, 35.1], "universal_anisotropy_index": 0.43, "bulk_over_shear_modulus": 1.8, "young_moduli_along_x_y_z_GPa": [85.4, 107, 132], "linear_compressibilities_along_x_y_z_per_TPa": [7.98, 5.58, 3.31], "longitudinal_sound_speed_km_per_s": 5.17, "transverse_sound_speed_km_per_s": 2.92, "mean_sound_speed_km_per_s": 3.25, "debye_temperature_K": 402, "minimum_lattice_thermal_conductivity_W_per_m_K": 1.1}, "ground_state": {"method": "r²SCAN", "program": "our DFT code", "energy_above_hull_meV_per_atom": 0, "magnetic_order_without_4f_moments": "none"}, "run_times": {"this_property": ["Our DFT code, r²SCAN relaxation in a fixed cell for the elastic constants, 9 runs (28 atoms, 48 k-points): from 50 s (6 steps) to 2.0 min (5 steps) on 4 vCPUs, summing to 13 min."]}}